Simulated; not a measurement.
{"formula": "Ag6Mo10O33", "space_group": "P-1", "property": "elastic stiffness", "method": {"name": "r²SCAN, from the stresses under strains of about 1% with the atoms relaxed, at 0 K", "program": "dft", "known_error": "In our tests of r²SCAN on semiconductors and insulators without moments, the bulk modulus was typically 6% from the measured one (167 crystals), and the shear modulus 4%, mostly too high (57)."}, "notes": ["The constants are the independent ones, in Voigt's notation, with x along a and y in the plane of a and b.", "The first three moduli are a polycrystal's, as Hill's means of Reuss's and Voigt's bounds, and they give the sound speeds and the Debye temperature. The hydrostatic bulk modulus is a single crystal's, in the limit of zero pressure. The minimum conductivity is Cahill's estimate of what vibrations alone would carry in the same solid fully disordered, at high temperature, and isn't the crystal's.", "An elastically stable crystal can still have unstable vibrations.", "The remaining notes are on the crystal's structure and ground state.", "r²SCAN puts Cu's and Ag's filled d levels too high, so such a compound's gap is typically 0.8 to 1.5 eV too narrow, and can close."], "caution": "Some of these results are doubtful; see the notes after them.", "structure": {"cell": {"a": 7.527, "b": 8.18, "c": 11.269, "alpha": 83.68, "beta": 77.36, "gamma": 74.75}, "sites": [["Ag", "2i", 0.1606, 0.478, 0.2098], ["Ag", "2i", 0.347, 0.0146, 0.2474], ["Ag", "2i", 0.494, 0.4472, 0.7621], ["Mo", "2i", 0.0678, 0.7647, 0.5074], ["Mo", "2i", 0.1505, 0.2041, 0.97], ["Mo", "2i", 0.182, -0.0007, 0.6842], ["Mo", "2i", 0.2904, 0.797, 0.9836], ["Mo", "2i", 0.4348, 0.2281, 0.4922], ["O", "1a", 0, 0, 0], ["O", "2i", 0.0302, 0.0115, 0.3764], ["O", "2i", 0.0373, 0.6201, 0.6264], ["O", "2i", 0.0993, 0.1713, 0.7742], ["O", "2i", 0.1054, 0.6686, 0.0218], ["O", "2i", 0.1787, 0.2122, 0.1181], ["O", "2i", 0.1778, 0.6512, 0.3814], ["O", "2i", 0.1864, 0.1756, 0.5188], ["O", "2i", 0.215, 0.8273, 0.7879], ["O", "2i", 0.2574, 0.3539, 0.8887], ["O", "2i", 0.2937, 0.8242, 0.5303], ["O", "2i", 0.327, 0.8006, 0.1301], ["O", "2i", 0.3484, 0.0065, 0.9208], ["O", "2i", 0.3915, 0.3826, 0.5917], ["O", "2i", 0.4049, 0.3306, 0.3531], ["O", "2i", 0.4432, 0.0148, 0.6216], ["O", "2i", 0.4839, 0.6509, 0.9147]], "relaxed_in": "r²SCAN", "starting_structure": "a calculated one from the Materials Project"}, "values": {"bulk_modulus_GPa": 63.1, "shear_modulus_GPa": 17.2, "young_modulus_GPa": 47.3, "poisson_ratio": 0.38, "elastically_stable": true, "elastic_constants_GPa": {"C11": 163, "C12": 37.2, "C13": 54.3, "C22": 73.3, "C23": 38.6, "C33": 109, "C44": 9.1, "C55": 17.2, "C66": 15.2, "C14": 1.4, "C15": 4.2, "C16": 4.1, "C24": -3.0, "C25": -0.2, "C26": -2.2, "C34": 0.7, "C35": -2.3, "C36": 4.9, "C45": 0.0, "C46": -6.5, "C56": -3.4}, "density_g_per_cm3": 5.44, "hydrostatic_bulk_modulus_GPa": 58.9, "bulk_modulus_bounds_GPa": [58.9, 67.3], "shear_modulus_bounds_GPa": [11.7, 22.7], "universal_anisotropy_index": 4.8, "bulk_over_shear_modulus": 3.67, "young_moduli_along_x_y_z_GPa": [126, 51.4, 76.2], "linear_compressibilities_along_x_y_z_per_TPa": [2.25, 10.4, 4.31], "longitudinal_sound_speed_km_per_s": 3.98, "transverse_sound_speed_km_per_s": 1.78, "mean_sound_speed_km_per_s": 2.01, "debye_temperature_K": 252, "minimum_lattice_thermal_conductivity_W_per_m_K": 0.75}, "measured": ["Measured: density 5.26 g/cm³ (single crystal, X-ray density)."], "ground_state": {"method": "r²SCAN", "program": "dft", "energy_above_hull_meV_per_atom": 15, "magnetic_order": "none"}, "notes_on_the_results": {"notes": ["The crystal is so anisotropic that its polycrystal's shear modulus, and what follows from that, is only a rough guide."]}, "run_times": {"this_property": ["r²SCAN relaxation in a fixed cell for the elastic constants, 13 runs (49 atoms, 32 k-points): from 47 s (7 steps) to 2.5 min (8 steps) on 16 vCPUs, summing to 17 min."]}}